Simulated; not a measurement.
{"material": "amorphous Zn₀.₈Ta₀.₂O₁.₃ on monolayer WS₂", "family": "amorphous insulators on monolayer channels", "design": {"channel": "WS2", "host": "Zn", "guest": "Ta", "share": 0.2, "nitrogen": 0}, "what": "one periodic stack of amorphous Zn₀.₈Ta₀.₂O₁.₃ and monolayer WS₂, with two interfaces", "formula": "Ta12W12Zn48H8O82S24", "method": "A stack is periodic, with one perfect trigonal prismatic sheet of 12 formula units between the two faces of a film of the insulator. The film was melted and quenched alone by the learned potential PET-MAD, with every mass set to 25 u, and four hydrogens on each face, which extra anions balance (two H₂O in an oxide). Restraints kept it within 21 Å, the anions apart, and each hydrogen on an anion near its face. That potential, with D3's dispersion, laid the sheet on the film and set the stack's height. Then r²SCAN+rVV10 relaxed its atoms for up to about eight steps at Γ, and r²SCAN at one other k-point lined up the sheet and the film's middle by the potentials at their atoms. The insulator's edges are medians over 6 cells of the glass alone, which PET-MAD quenched and r²SCAN relaxed. They are from PBE0 with 1/ε∞ of exact exchange, in one snapshot of PET-MAD's zero-point and 300 K vibrations. The sheet is cut from the 2H crystal, as r²SCAN+rVV10 relaxes that. Its edges are the free sheet's in HSE06, each moved as spin–orbit coupling moves r²SCAN's. The code is our DFT code, but for the crystal, the spin–orbit shifts and the glass's ε∞, which are VASP's.", "check_against_measurements": {"summary": "This method failed its check, against 20 barriers for holes by photoemission on MoS₂ and WS₂ of one or more layers. A change of insulator was 1.31 eV off (root mean square), where 0.5 was allowed and predicting no change gives 1.28. The values were 1.0 eV off, and the worst, one each of TiO₂ and ZnO, 2.5 eV. Three changes of channel on silica were 0.95 eV off, against 0.57. Six conduction edges by internal photoemission were from 0.4 eV too low to 1.4 eV too high. These figures are from before hydrogen was tethered to the anions in the melt. The channel's gap, which the barrier for electrons subtracts, is unchecked, as are the density, the permittivity and the bonds.", "properties": {}}, "caveats": ["The barriers rest on the dipoles of the film's faces, which the potential and the assumed amount of hydrogen set, and the standard errors leave that out. The potential feels no long-range field, and nothing keeps a film unpolarised. So a stack's barriers are for the film's middle, between faces whose own can differ by 2 eV. An insulator that is grown on a sheet may meet it quite differently, and its screening of the sheet's gap isn't included.", "A stack has a gap if r²SCAN gives it over 0.3 eV at its one k-point. The others are averaged in, and the mean is unsound if they are the majority.", "By our own rule, a cell is partly crystallised if its cations' strongest Bragg peak is over half a perfect crystal's. Glassy ones have 0.15 to 0.4 of it, and some lie between.", "The hybrid's gaps of these glasses can miss those of real films by about 2 eV either way. Silica's is 9.9 eV against a measured 8.9 (Afanas'ev and Stesmans, 2000).", "The quick quench leaves defects in some films, such as molecules of water, or silicon with under four anions."], "this_stack": {"electron_barrier_ev": 0.971, "hole_barrier_ev": 1.205, "r2scan_gap_at_one_k_point_ev": 2.1}, "mean_of_all_stacks": {"electron_barrier_ev": 0.797, "hole_barrier_ev": 1.379, "percent_with_a_gap": 100.0}, "partly_crystallised": false, "strongest_bragg_peak_of_the_cations": 0.256, "closest_pair_across_without_hydrogen": {"atoms": "S–Zn", "angstrom": 2.85}, "hydrogens_on_no_anion": 0, "quench_ps": 15.6, "structure_from_learned_potential": {"lattice_angstrom": [[10.97, 0.0, 0.0], [-5.485, 9.5, 0.0], [0.0, 0.0, 25.885]], "sites_fractional": [["W", 0.1612, 0.6541, 0.0547], ["S", 0.8289, 0.3199, 0.9954], ["S", 0.8278, 0.3206, 0.1146], ["W", 0.3282, 0.9885, 0.0551], ["S", 0.9945, 0.6532, 0.9943], ["S", 0.9934, 0.6523, 0.1144], ["W", 0.1616, 0.1547, 0.0548], ["S", 0.8286, 0.8201, 0.9946], ["S", 0.8301, 0.8222, 0.1153], ["W", 0.3293, 0.4885, 0.0554], ["S", 0.9954, 0.1551, 0.9944], ["S", 0.9952, 0.1544, 0.1153], ["W", 0.4961, 0.8212, 0.0546], ["S", 0.1627, 0.4873, 0.9953], ["S", 0.1617, 0.4886, 0.1155], ["W", 0.495, 0.3214, 0.0556], ["S", 0.1621, 0.9877, 0.9942], ["S", 0.1615, 0.9884, 0.1151], ["W", 0.6621, 0.6549, 0.0556], ["S", 0.3294, 0.3223, 0.9948], ["S", 0.3281, 0.3213, 0.1156], ["W", 0.8293, 0.9883, 0.0546], ["S", 0.496, 0.6542, 0.9951], ["S", 0.4955, 0.6556, 0.1157], ["W", 0.6608, 0.1532, 0.0551], ["S", 0.3287, 0.8221, 0.9946], ["S", 0.3296, 0.8214, 0.1143], ["W", 0.8275, 0.4872, 0.0548], ["S", 0.4952, 0.1556, 0.995], ["S", 0.4946, 0.1543, 0.1157], ["W", 0.9956, 0.8208, 0.0548], ["S", 0.6605, 0.4887, 0.9957], ["S", 0.6623, 0.4881, 0.1159], ["W", 0.9959, 0.3206, 0.0552], ["S", 0.662, 0.9876, 0.9942], ["S", 0.6622, 0.9874, 0.115], ["O", 0.4073, 0.8447, 0.6683], ["Zn", 0.8445, 0.7989, 0.8839], ["O", 0.1599, 0.8218, 0.3595], ["O", 0.4586, 0.9796, 0.3629], ["Zn", 0.7177, 0.6926, 0.6052], ["O", 0.1558, 0.6235, 0.2902], ["O", 0.8721, 0.7677, 0.3518], ["O", 0.3304, 0.2199, 0.4781], ["Zn", 0.5972, 0.2047, 0.5249], ["O", 0.9264, 0.995, 0.8746], ["O", 0.3933, 0.6771, 0.342], ["O", 0.4266, 0.0284, 0.5541], ["O", 0.9135, 0.0063, 0.5306], ["Zn", 0.455, 0.4064, 0.3083], ["O", 0.7571, 0.659, 0.7701], ["O", 0.0444, 0.2399, 0.5991], ["Zn", 0.1955, 0.4759, 0.2955], ["Zn", 0.1927, 0.9544, 0.2487], ["O", 0.9921, 0.4518, 0.8839], ["Zn", 0.4261, 0.3549, 0.54], ["O", 0.6499, 0.4436, 0.4297], ["Zn", 0.8626, 0.9979, 0.7009], ["O", 0.5293, 0.0824, 0.4616], ["Zn", 0.0236, 0.6108, 0.2354], ["Zn", 0.9281, 0.4827, 0.722], ["Zn", 0.8748, 0.3276, 0.2961], ["O", 0.3402, 0.4569, 0.5149], ["O", 0.0607, 0.9435, 0.7869], ["Zn", 0.9384, 0.1701, 0.3817], ["O", 0.3901, 0.7763, 0.4463], ["O", 0.7138, 0.9006, 0.3813], ["O", 0.0547, 0.408, 0.7293], ["Zn", 0.6061, 0.2174, 0.8513], ["O", 0.2107, 0.1605, 0.8702], ["O", 0.1742, 0.0614, 0.5747], ["Ta", 0.3542, 0.5979, 0.4058], ["O", 0.9468, 0.4106, 0.2285], ["O", 0.6562, 0.9474, 0.4933], ["Zn", 0.7878, 0.5836, 0.3145], ["Zn", 0.451, 0.3328, 0.42], ["Zn", 0.3677, 0.3037, 0.8318], ["O", 0.9118, 0.6185, 0.5448], ["O", 0.2205, 0.2177, 0.7738], ["Zn", 0.1237, 0.8224, 0.823], ["Zn", 0.7606, 0.8434, 0.5008], ["O", 0.5746, 0.8434, 0.8315], ["Ta", 0.6684, 0.9895, 0.7856], ["O", 0.5604, 0.6746, 0.6418], ["Ta", 0.4969, 0.1319, 0.3122], ["O", 0.5211, 0.006, 0.758], ["Zn", 0.0877, 0.3916, 0.6527], ["O", 0.4443, 0.0375, 0.8745], ["Zn", 0.1179, 0.7064, 0.5234], ["Zn", 0.1612, 0.3818, 0.546], ["O", 0.2388, 0.8706, 0.4848], ["O", 0.8073, 0.7284, 0.4515], ["O", 0.8449, 0.4682, 0.794], ["O", 0.7858, 0.9933, 0.6266], ["O", 0.7051, 0.3853, 0.8955], ["O", 0.139, 0.7971, 0.2054], ["Zn", 0.4792, 0.6407, 0.5271], ["O", 0.5429, 0.329, 0.8113], ["O", 0.2529, 0.7724, 0.7997], ["O", 0.2344, 0.3321, 0.6924], ["O", 0.3442, 0.5827, 0.7287], ["Ta", 0.2166, 0.402, 0.7613], ["O", 0.2753, 0.5226, 0.6235], ["Ta", 0.0019, 0.0429, 0.5965], ["O", 0.8517, 0.6219, 0.2444], ["O", 0.3209, 0.4101, 0.4001], ["Zn", 0.6186, 0.3531, 0.6398], ["O", 0.6821, 0.1866, 0.3073], ["O", 0.7867, 0.2373, 0.543], ["O", 0.6227, 0.3905, 0.531], ["O", 0.16, 0.7741, 0.5995], ["O", 0.4524, 0.3828, 0.6169], ["O", 0.4356, 0.7763, 0.5559], ["Zn", 0.1781, 0.2373, 0.442], ["O", 0.7993, 0.1962, 0.4168], ["O", 0.6093, 0.5773, 0.3365], ["Ta", 0.7591, 0.55, 0.4898], ["O", 0.6519, 0.6488, 0.8849], ["O", 0.5395, 0.6537, 0.4359], ["O", 0.4476, 0.2392, 0.3557], ["Zn", 0.9178, 0.4275, 0.561], ["O", 0.3532, 0.4726, 0.8194], ["Ta", 0.7039, 0.7286, 0.3875], ["Zn", 0.2194, 0.1373, 0.7057], ["O", 0.8649, 0.4717, 0.343], ["O", 0.5154, 0.4573, 0.7189], ["Zn", 0.295, 0.8835, 0.4127], ["O", 0.6737, 0.8936, 0.7233], ["Zn", 0.0565, 0.616, 0.3586], ["O", 0.1061, 0.5259, 0.5308], ["Zn", 0.1767, 0.5558, 0.8895], ["Zn", 0.8843, 0.5429, 0.8667], ["O", 0.998, 0.6941, 0.6996], ["O", 0.7599, 0.5511, 0.6305], ["Zn", 0.2871, 0.9812, 0.613], ["O", 0.3584, 0.684, 0.8954], ["Ta", 0.4147, 0.493, 0.664], ["Zn", 0.0569, 0.9314, 0.3539], ["O", 0.0707, 0.2938, 0.8181], ["O", 0.1578, 0.5526, 0.4062], ["Ta", 0.9587, 0.6672, 0.6272], ["Zn", 0.4855, 0.6423, 0.8558], ["O", 0.6168, 0.1777, 0.6363], ["O", 0.0176, 0.2908, 0.3214], ["O", 0.0723, 0.105, 0.3857], ["O", 0.9244, 0.8259, 0.6112], ["O", 0.3265, 0.0681, 0.6777], ["O", 0.1008, 0.0216, 0.2858], ["O", 0.3753, 0.9787, 0.2673], ["O", 0.045, 0.2753, 0.4777], ["O", 0.0342, 0.0431, 0.673], ["Zn", 0.3949, 0.8474, 0.8551], ["Zn", 0.8467, 0.139, 0.4929], ["Zn", 0.1359, 0.1995, 0.3076], ["Zn", 0.268, 0.0465, 0.5112], ["O", 0.8814, 0.0571, 0.7753], ["O", 0.8852, 0.4906, 0.4611], ["Zn", 0.6279, 0.0157, 0.4023], ["O", 0.2846, 0.3745, 0.2814], ["O", 0.9789, 0.7408, 0.8722], ["O", 0.5072, 0.2843, 0.262], ["O", 0.7188, 0.3841, 0.7088], ["O", 0.6657, 0.6564, 0.5339], ["Zn", 0.7691, 0.3573, 0.4043], ["O", 0.7382, 0.1632, 0.8245], ["Zn", 0.4928, 0.061, 0.6906], ["Ta", 0.4643, 0.9117, 0.5018], ["Zn", 0.9367, 0.7858, 0.7468], ["O", 0.9747, 0.4917, 0.6333], ["Zn", 0.2973, 0.7069, 0.6136], ["Zn", 0.5877, 0.8589, 0.6555], ["Zn", 0.9159, 0.3342, 0.8234], ["Ta", 0.0378, 0.0953, 0.8196], ["Zn", 0.3184, 0.8054, 0.3122], ["Zn", 0.7474, 0.1358, 0.6079], ["Zn", 0.3422, 0.7668, 0.737], ["Zn", 0.0376, 0.4442, 0.4612], ["Ta", 0.6655, 0.4641, 0.7612], ["H", 0.8823, 0.3672, 0.2001], ["H", 0.5278, 0.2955, 0.2258], ["H", 0.2243, 0.8066, 0.1909], ["H", 0.8624, 0.7105, 0.2333], ["H", 0.6443, 0.5613, 0.8963], ["H", 0.2002, 0.1393, 0.9065], ["H", 0.7418, 0.3616, 0.9253], ["H", 0.4284, 0.0443, 0.9107]]}, "structure_after_r2scan": {"lattice_angstrom": [[10.97, 0.0, 0.0], [-5.485, 9.5, 0.0], [0.0, 0.0, 25.885]], "sites_fractional": [["W", 0.1578, 0.6535, 0.0547], ["S", 0.8253, 0.3191, 0.9951], ["S", 0.8236, 0.3189, 0.1149], ["W", 0.3244, 0.9873, 0.0554], ["S", 0.9905, 0.653, 0.994], ["S", 0.99, 0.6517, 0.1151], ["W", 0.1581, 0.1539, 0.0552], ["S", 0.8244, 0.8195, 0.9946], ["S", 0.8262, 0.8218, 0.1161], ["W", 0.3259, 0.4878, 0.0556], ["S", 0.992, 0.154, 0.9941], ["S", 0.9916, 0.1536, 0.116], ["W", 0.4924, 0.8202, 0.0545], ["S", 0.1594, 0.4865, 0.995], ["S", 0.1583, 0.4876, 0.116], ["W", 0.4914, 0.3208, 0.0558], ["S", 0.1578, 0.9867, 0.9944], ["S", 0.1577, 0.9872, 0.1158], ["W", 0.6583, 0.6544, 0.0561], ["S", 0.3257, 0.3212, 0.9947], ["S", 0.3244, 0.3202, 0.1163], ["W", 0.8254, 0.9874, 0.0549], ["S", 0.4928, 0.6534, 0.9948], ["S", 0.4915, 0.6547, 0.1164], ["W", 0.6572, 0.1521, 0.0549], ["S", 0.3251, 0.8216, 0.9943], ["S", 0.3265, 0.82, 0.1146], ["W", 0.824, 0.4866, 0.0549], ["S", 0.491, 0.1545, 0.9949], ["S", 0.4916, 0.1534, 0.1161], ["W", 0.9914, 0.8198, 0.0551], ["S", 0.6569, 0.4888, 0.9956], ["S", 0.6586, 0.487, 0.1166], ["W", 0.9924, 0.32, 0.0552], ["S", 0.6586, 0.9868, 0.9937], ["S", 0.6583, 0.9865, 0.1155], ["O", 0.405, 0.8459, 0.6698], ["Zn", 0.8251, 0.774, 0.8592], ["O", 0.1675, 0.8199, 0.359], ["O", 0.4641, 0.9776, 0.3646], ["Zn", 0.7263, 0.6995, 0.6039], ["O", 0.1592, 0.6182, 0.2903], ["O", 0.8831, 0.7666, 0.3508], ["O", 0.3319, 0.2268, 0.4791], ["Zn", 0.6009, 0.2095, 0.5231], ["O", 0.9062, 0.9757, 0.8658], ["O", 0.3983, 0.6779, 0.3428], ["O", 0.4293, 0.0366, 0.554], ["O", 0.909, 0.0037, 0.5304], ["Zn", 0.4609, 0.4092, 0.3107], ["O", 0.7666, 0.6701, 0.7818], ["O", 0.0477, 0.2428, 0.5983], ["Zn", 0.1941, 0.468, 0.2993], ["Zn", 0.1955, 0.9484, 0.2494], ["O", 0.9896, 0.4478, 0.8854], ["Zn", 0.4315, 0.3622, 0.5393], ["O", 0.6543, 0.4428, 0.4301], ["Zn", 0.8569, 0.9951, 0.6977], ["O", 0.5275, 0.0831, 0.462], ["Zn", 0.0275, 0.6077, 0.2362], ["Zn", 0.9229, 0.4787, 0.7222], ["Zn", 0.8781, 0.3232, 0.2974], ["O", 0.3533, 0.4744, 0.5181], ["O", 0.0617, 0.9455, 0.7835], ["Zn", 0.9211, 0.1366, 0.3765], ["O", 0.389, 0.773, 0.4493], ["O", 0.7409, 0.9207, 0.3789], ["O", 0.0518, 0.4067, 0.7268], ["Zn", 0.6017, 0.2151, 0.8494], ["O", 0.1989, 0.1555, 0.8693], ["O", 0.1756, 0.0644, 0.5733], ["Ta", 0.363, 0.6021, 0.4072], ["O", 0.9401, 0.4061, 0.2288], ["O", 0.6556, 0.9501, 0.4915], ["Zn", 0.7922, 0.5785, 0.3146], ["Zn", 0.4552, 0.3316, 0.4209], ["Zn", 0.3581, 0.3002, 0.8314], ["O", 0.9137, 0.6225, 0.5446], ["O", 0.2162, 0.2172, 0.7726], ["Zn", 0.1243, 0.8237, 0.821], ["Zn", 0.7531, 0.8407, 0.4986], ["O", 0.5705, 0.8386, 0.8309], ["Ta", 0.6673, 0.9842, 0.7848], ["O", 0.5543, 0.676, 0.6319], ["Ta", 0.4996, 0.1291, 0.3139], ["O", 0.5209, 0.0016, 0.7575], ["Zn", 0.0858, 0.3932, 0.6505], ["O", 0.4364, 0.0372, 0.8717], ["Zn", 0.1179, 0.7086, 0.5225], ["Zn", 0.1668, 0.3849, 0.5445], ["O", 0.2416, 0.8736, 0.4851], ["O", 0.8126, 0.7313, 0.4498], ["O", 0.8417, 0.4665, 0.7952], ["O", 0.7808, 0.9928, 0.626], ["O", 0.6985, 0.3819, 0.8947], ["O", 0.1531, 0.7929, 0.2055], ["Zn", 0.479, 0.6431, 0.5497], ["O", 0.5368, 0.3312, 0.8103], ["O", 0.252, 0.7687, 0.8008], ["O", 0.2429, 0.3362, 0.6924], ["O", 0.3419, 0.5835, 0.7293], ["Ta", 0.2121, 0.4016, 0.7603], ["O", 0.2767, 0.5283, 0.6248], ["Ta", 0.0041, 0.0453, 0.5951], ["O", 0.8592, 0.6259, 0.2445], ["O", 0.3295, 0.4139, 0.4021], ["Zn", 0.6226, 0.3563, 0.6396], ["O", 0.6849, 0.1845, 0.3092], ["O", 0.7888, 0.2394, 0.542], ["O", 0.6255, 0.3942, 0.532], ["O", 0.1596, 0.7786, 0.5994], ["O", 0.4542, 0.385, 0.619], ["O", 0.442, 0.794, 0.5617], ["Zn", 0.1779, 0.2389, 0.4396], ["O", 0.8068, 0.1947, 0.4179], ["O", 0.6194, 0.5817, 0.3358], ["Ta", 0.7603, 0.5529, 0.4895], ["O", 0.6406, 0.6373, 0.8846], ["O", 0.5545, 0.6678, 0.4308], ["O", 0.4453, 0.2323, 0.3574], ["Zn", 0.9192, 0.4316, 0.5581], ["O", 0.3432, 0.4697, 0.8199], ["Ta", 0.7176, 0.7389, 0.3849], ["Zn", 0.2168, 0.1351, 0.7051], ["O", 0.8698, 0.469, 0.344], ["O", 0.5336, 0.4892, 0.7203], ["Zn", 0.2996, 0.8838, 0.4133], ["O", 0.6687, 0.8819, 0.7231], ["Zn", 0.0608, 0.6143, 0.3587], ["O", 0.1107, 0.5302, 0.5309], ["Zn", 0.1745, 0.5564, 0.8881], ["Zn", 0.884, 0.5405, 0.8685], ["O", 0.9949, 0.6904, 0.7001], ["O", 0.761, 0.5544, 0.6303], ["Zn", 0.2906, 0.9877, 0.6119], ["O", 0.3551, 0.6839, 0.897], ["Ta", 0.4181, 0.4974, 0.6648], ["Zn", 0.0675, 0.9306, 0.3539], ["O", 0.0654, 0.2915, 0.8166], ["O", 0.1634, 0.5512, 0.4054], ["Ta", 0.9603, 0.6683, 0.627], ["Zn", 0.4779, 0.6381, 0.8565], ["O", 0.6235, 0.1828, 0.6389], ["O", 0.0152, 0.2775, 0.3214], ["O", 0.0795, 0.1017, 0.3851], ["O", 0.928, 0.8296, 0.6116], ["O", 0.3295, 0.0728, 0.6771], ["O", 0.1007, 0.0159, 0.2843], ["O", 0.3795, 0.976, 0.2685], ["O", 0.0531, 0.2788, 0.4797], ["O", 0.0333, 0.0463, 0.6716], ["Zn", 0.3957, 0.8477, 0.856], ["Zn", 0.8528, 0.1427, 0.4921], ["Zn", 0.1419, 0.195, 0.3082], ["Zn", 0.2729, 0.0516, 0.5099], ["O", 0.8797, 0.0635, 0.7702], ["O", 0.8883, 0.4905, 0.4628], ["Zn", 0.6315, 0.0182, 0.4055], ["O", 0.2891, 0.3726, 0.2837], ["O", 0.9781, 0.7386, 0.8697], ["O", 0.5132, 0.2853, 0.2643], ["O", 0.7142, 0.3913, 0.7109], ["O", 0.6671, 0.6573, 0.5326], ["Zn", 0.777, 0.3564, 0.4057], ["O", 0.7331, 0.1578, 0.8243], ["Zn", 0.4929, 0.0612, 0.6905], ["Ta", 0.4646, 0.9128, 0.5032], ["Zn", 0.9345, 0.7861, 0.7444], ["O", 0.973, 0.4926, 0.6317], ["Zn", 0.2904, 0.7096, 0.616], ["Zn", 0.5835, 0.859, 0.654], ["Zn", 0.9102, 0.3286, 0.8252], ["Ta", 0.0299, 0.091, 0.8166], ["Zn", 0.3229, 0.8011, 0.3129], ["Zn", 0.7478, 0.1383, 0.6065], ["Zn", 0.3446, 0.7686, 0.7384], ["Zn", 0.0434, 0.4457, 0.4606], ["Ta", 0.6679, 0.4727, 0.7648], ["H", 0.8682, 0.3646, 0.2026], ["H", 0.5408, 0.3006, 0.2286], ["H", 0.2449, 0.8025, 0.2006], ["H", 0.8749, 0.719, 0.2374], ["H", 0.6353, 0.5489, 0.8935], ["H", 0.1842, 0.1385, 0.9058], ["H", 0.7301, 0.3558, 0.9254], ["H", 0.4087, 0.0457, 0.9063]]}, "definitions": "The barrier for holes is the channel's valence edge less the insulator's, and that for electrons is the insulator's conduction edge less the channel's. By our own rule, the glass's valence edge passes over one filled level for every 20 anions, which in oxides usually puts it 0.2 to 0.7 eV under the highest, and with nitrogen can put it further. Its conduction edge passes over up to as many empty levels that are spread over fewer than ten atoms.", "run_times": ["r²SCAN and HSE06 on the channel in our DFT code, 2 runs (3 to 12 atoms): 22 to 28 s each on 16 vCPUs (AMD EPYC, Intel Xeon).", "melt, quench and vibrations of the glass with PET-MAD, 6 runs (115 atoms): 2,824 to 3,117 s each on 4 vCPUs (AMD EPYC).", "r²SCAN relaxation of the glass in our DFT code, 6 runs (115 atoms): 147 to 1,244 s each on 16 vCPUs (AMD EPYC, Intel Xeon).", "levels of the glass in our DFT code, once with HSE06 and twice with dielectric-dependent PBE0, 6 runs (115 atoms): 307 to 850 s each on 16 vCPUs (AMD EPYC, Intel Xeon).", "melt and quench of the film with PET-MAD, 16 runs (150 atoms): 2,291 to 3,642 s each on 4 vCPUs (AMD EPYC).", "relaxation of the sheet on the film with PET-MAD and D3, 16 runs (186 atoms): 314 to 884 s each on 4 vCPUs (AMD EPYC, Intel Xeon).", "r²SCAN+rVV10 relaxation of the stack in our DFT code, 16 runs (186 atoms): 72 to 226 s each on 16 vCPUs (AMD EPYC, Intel Xeon)."]}